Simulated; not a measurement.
{"fragment": "CH3", "formula": "CH3", "covered_by": "N(CH3)2*, 6 in the cell, or 3.9 a nm²", "face": "NbSi₂(10-12)", "about": "Part of a network of reactions for the thermal atomic layer deposition of NbSi2 on itself. The slab was cut from the crystal at rev-vdW-DF2's lattice (a = 4.810, c = 6.607 Å), and is 7.6 Å thick, with its lowest 52% of atoms held and Si outermost. In rev-vdW-DF2 it had the lowest surface energy, by only 1 to 3%, of 24 endings of 6 low-index faces that aren't polar, each in its smallest cell, at chemical potentials midway between those of the film's equilibria with its two neighbouring solids. In rev-vdW-DF2's tests of this slab with Cl, CO and an adatom, a finer k-mesh than the energies' moved an energy of adsorption by up to 0.006 eV (0.5%), a wider cell (where the site was the same) by 0.01 eV (1.0%), and more held layers by 0.03 eV (2.5%), where the percentages are of those energies' mean size.", "method": "Plane-wave PAW DFT in our DFT code. rev-vdW-DF2 made the structures and vibrations, from starts that learned potentials proposed, and r²SCAN+rVV10, optB88-vdW and RPBE are single points on those structures. optB88-vdW is close kin to rev-vdW-DF2, so their agreement shows little. RPBE has no dispersion, so it binds large fragments too weakly, to the slab and to each other. A star marks what is adsorbed. Energies are electronic, with no zero-point energy unless they say so. PET-MAD ran with D3 dispersion. The slab is Nb27Si60, with its lowest 45 atoms held, in a cell of 1.53 nm² by 25 Å, with a dipole correction. Its k-mesh is 2×2 shifted for structures and 3×3 shifted for energies, which are extrapolated from a Gaussian smearing of 0.2 eV. Each energy had a search for lower electronic states. rev-vdW-DF2's also tested for a magnet, and the other methods have spin only where it found one. In a bond or a structure the slab's atoms are marked (s) and the layer's (l), and z is from the slab's highest atom under the layer alone. Atoms count as bonded within 1.22 times the sum of their covalent radii plus 0.1 Å, and hollows of different stacking aren't told apart. Wavenumbers are with the slab held still, so by the reduced mass the stretch of a bond to one of its atoms is too low, by up to about half where that atom is much the lighter. The layer is held still too, so the stretch of a heavy atom's bond to one of its light atoms can be several times too low. The layer's copies are spectators, and whatever the equation names is added to them. Every structure has that same count, which stay whole on the slab but are arranged anew, and its energy is taken against the layer alone, as its own search arranged it, which needn't be the lowest way. What is added can squeeze the spectators into the rest of a small cell, which can cost more than on a wide face at this coverage. Only a metal atom that is added, bare or in a complex, may bond to spectators, and not if one of its ligands is their like. Any other bond to one counts as another species, and so as another step. Whether such a layer would form, or last at a process's temperature, isn't tested here.", "the_layer_alone_in_rev-vdW-DF2": {"copies_by_their_bonds": {"N to 1 Nb and 1 Si": 3, "N to 1 Si": 3}}, "known_errors": ["Against 9 binding energies of H, O and small molecules on Ru, Rh and Ir, derived from measurements, the mean absolute error was 0.33 eV (29% of the mean size) in rev-vdW-DF2, 0.49 (43%) in r²SCAN+rVV10, 0.33 (29%) in optB88-vdW and 0.29 (25%) in RPBE. In rev-vdW-DF2, all of them were too strong. RPBE's error is mostly that of NH₃ and two alkanes, which it binds too weakly or not at all. In rev-vdW-DF2, 7 differences between them of over 0.2 eV (0.61 on average) were 25% off, and 100% had the right sign. So rev-vdW-DF2 missed our pass mark (0.2 eV and 25%, with differences under 50% off and 85% right in sign). Trends between faces are barely tested. No measured case had a halogen, a precursor or a large ligand, or was on Mo or a compound.", "That check is of clean faces. Among spectators only two values were checked, water's binding among O on Ru and CO's barrier to burning among O on Rh (with 0.44 of a layer, against the measured 0.5), and the mean absolute error was 0.18 eV (20% of the mean size) in rev-vdW-DF2, 0.33 (37%) in r²SCAN+rVV10, 0.18 (21%) in optB88-vdW and 0.27 (30%) in RPBE. These are too few for a pass.", "A lower arrangement may exist. A fragment that is no step's reactant has seldom had such a start.", "Of 161 random states and tops on covered faces, a search twice as long from another seed found one lower by over 0.1 eV for 29 (18%), by 1.12 eV at most, and only a higher one for 25. It found one for 1 of the 2 that had none.", "In 14 random cases with no spin in the narrower cells, VASP's r²SCAN+rVV10 gave the saddles' heights over their two ends within 0.008 eV of this program's on average (1.0% of their mean size), and 0.04 eV at worst."], "search": "The learned potential PET-MAD relaxed 62 starts, and then 32 changes to the lowest. Some were set aside, as a spectator broke up (6 starts). Another learned potential relaxed the lowest again. DFT relaxed 5 of the proposed structures.", "reaction": "CH3(g) → CH3*", "its_energy_eV": {"covered": {"rev-vdW-DF2": -2.19, "r²SCAN+rVV10": -2.16, "optB88-vdW": -2.14, "RPBE": -1.36, "range": "0.83 eV, 42% of their mean size (0.05 eV without RPBE)", "signs": "agree"}, "clean": {"rev-vdW-DF2": -2.55, "r²SCAN+rVV10": -2.52, "optB88-vdW": -2.48, "RPBE": -2.03}}, "rise_from_the_clean_face_eV": {"rev-vdW-DF2": 0.36, "r²SCAN+rVV10": 0.36, "optB88-vdW": 0.34, "RPBE": 0.67, "range": "0.33 eV, 76% of their mean size (0.02 eV without RPBE)", "signs": "agree"}, "in_rev-vdW-DF2": {"bonded": "C to 1 Nb and 1 Si; H to 1 Nb", "bonded_on_the_clean_face": "C to 1 Nb and 1 Si; H to 1 Nb", "bonds_to_the_slab_Å": {"C1–Si(s)": [1.94], "C1–Nb(s)": [2.71], "H2–Nb(s)": [2.18]}, "own_bonds_Å": {"C1–H2": 1.13, "C1–H3": 1.09, "C1–H4": 1.1}, "bader_charge_e": -0.7, "bader_charges_e": {"C1": -0.71, "H2": -0.05, "H3": 0.03, "H4": 0.03}, "work_function_eV": {"the_layer_alone": 3.46, "with_it": 3.35}, "wavenumbers_cm-1": "210 267 307 490 693 765 1273 1299 1416 2591 2962 3070", "to_the_nearest_spectators_Å": ["H3–H(l) 2.01", "H4–H(l) 2.12", "H2–H(l) 2.29"], "structure_Å": "C1 0.00 0.00 0.79; H2 -0.46 -1.03 0.64; H3 0.67 -0.12 1.64; H4 -0.86 0.61 1.08; Nb(s) -0.02 -1.56 -1.42; Si(s) 0.83 0.94 -0.69; H(l) 2.38 -0.44 2.65; H(l) -2.59 -0.57 1.42; H(l) -0.54 -3.18 1.41"}, "run_times": ["a search for a fragment's layers with the learned potential PET-MAD (195 atoms): 8,173 s on 16 vCPUs (AMD EPYC).", "anneals by molecular dynamics, and relaxations with a learned potential, and not DFT (141 atoms): 118 s on one shared H100.", "relaxations with a learned potential, and not DFT, 2 runs (141 to 145 atoms): 1 to 2 s each on one shared H100.", "rev-vdW-DF2 relaxation of a slab in our DFT code, 10 runs (141 to 145 atoms): 116 to 688 s each on 16 vCPUs (AMD EPYC, Intel Xeon).", "rev-vdW-DF2 single point on a slab in our DFT code, with a search for lower electronic states, 3 runs (141 to 145 atoms): 25 to 1,031 s each on 16 vCPUs (AMD EPYC, Intel Xeon).", "a search for a fragment's poses with the learned potential PET-MAD (91 atoms): 229 s on 16 vCPUs (Intel Xeon).", "a search for a fragment's poses among spectators with the learned potential PET-MAD (145 atoms): 569 s on 16 vCPUs (AMD EPYC).", "r²SCAN+rVV10 single point on a slab in our DFT code, with a search for lower electronic states, 2 runs (141 to 145 atoms): 193 to 207 s each on 16 vCPUs (AMD EPYC).", "optB88-vdW single point on a slab in our DFT code, with a search for lower electronic states, 2 runs (141 to 145 atoms): 62 to 76 s each on 16 vCPUs (AMD EPYC).", "RPBE single point on a slab in our DFT code, with a search for lower electronic states, 2 runs (141 to 145 atoms): 28 to 77 s each on 16 vCPUs (AMD EPYC).", "rev-vdW-DF2 force constants of an adsorbate by finite differences in our DFT code (145 atoms): 393 s on 16 vCPUs (AMD EPYC)."]}